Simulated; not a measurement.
{"formula": "YGaSn2", "space_group": "I4/mmm", "property": "electric field gradients and quadrupole couplings", "method": {"name": "r²SCAN", "program": "dft", "known_error": "In our tests on 74 crystals, 83 quadrupole couplings of various elements lay typically 10% from the measured ones, and within 25% four times in five, though small ones can be far off."}, "notes": ["The gradients are for atoms at rest. Vzz is the tensor's principal value of largest size. A coupling is the size of eQVzz/h, for the isotope's tabulated quadrupole moment Q (Stone, IAEA, INDC(NDS)-0833, 2021).", "Spin–orbit coupling is left out, which can move the gradients at and beside Sn. In our tests it moved some heavy elements' by next to nothing, and Bi's in Bi₂Se₃ by over half.", "The remaining notes are on the crystal's structure and ground state.", "r²SCAN puts grey tin, the reference for Sn, about 0.1 eV per atom too far below white tin, the metal (against the real difference in Mehl et al., arXiv:2010.07168). So a metal's formation energy can be about 0.1 eV too high for each Sn atom, as our fit to measured intermetallics also finds, with a wide scatter. That changes its energy above the hull only where elemental Sn is a competing phase."], "caution": "Some of these results are doubtful; see the notes after them.", "structure": {"cell": {"a": 4.399, "c": 9.773}, "sites": [["Y", "2a", 0, 0, 0], ["Ga", "2b", 0, 0, 0.5], ["Sn", "4d", 0, 0.5, 0.25]], "relaxed_in": "r²SCAN", "starting_structure": "a calculated one from the Alexandria database"}, "values": {"sites": {"Y": {"Vzz_1e21_V_per_m2": -1.37, "asymmetry": 0.0}, "Ga": {"Vzz_1e21_V_per_m2": 8.92, "asymmetry": 0.0, "Vzz_axis": "along c", "isotope": "69Ga", "quadrupole_coupling_size_MHz": 36.9, "highest_NQR_line_MHz": 18.4}, "Sn": {"Vzz_1e21_V_per_m2": -10.8, "asymmetry": 0.0}}}, "ground_state": {"method": "r²SCAN", "program": "dft", "energy_above_hull_meV_per_atom": 81, "magnetic_order": "none"}, "notes_on_the_results": {"notes": ["By Löwdin's projections, Ga's p orbital along the axis of Vzz holds 0.46 electrons, and the two across it 0.70 each on average. These counts move charge from anions to cations, so they compare only between sites with like neighbours, and to about 0.03 electron. In our tests such counts followed large changes of a gradient, but not always those of about 10%.", "At Y and Sn, a coarser mesh of k-points may change the gradient by up to a quarter, or by 0.04 × 10²¹ V/m² where it is small."]}, "run_times": {"this_property": ["r²SCAN single point with electric field gradients (4 atoms, 10,800 k-points): 13 s on 16 vCPUs (AMD EPYC).", "r²SCAN single point with electric field gradients (4 atoms, 4,500 k-points): 20 s on 4 vCPUs (AMD EPYC).", "r²SCAN single point (4 atoms, 2,304 k-points): 15 s on 4 vCPUs (AMD EPYC).", "Together these used 5.8 vCPU-minutes."]}}